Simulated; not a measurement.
{"formula": "C6H8O4Zn", "space_group": "P-1", "property": "one free layer's structure and bands, and the energy to peel it off the crystal", "method": {"name": "r²SCAN+rVV10, with HSE06 for the gap that is marked so", "program": "dft", "known_error": "In our tests its exfoliation energies lay within the wide scatter of measurements for three crystals and 35% under the one measurement for a fourth, the gaps of 11 monolayers were on average a fifth narrower than tunnelling spectra give on a substrate (which itself narrows them), and the ionisation energies of three dichalcogenides were within 0.15 eV of the usual values on a substrate, so that with the narrow gaps their affinities came out 0.4 to 0.6 eV too large, while wide-gap BN's ionisation energy was 1.5 eV too small. Those tests were all without HSE06."}, "notes": ["The layer's values leave out spin–orbit coupling.", "The shortest contact between the crystal's layers is H–H.", "The layer was relaxed with about 14 Å of vacuum between its images, keeping its symmetry, and wasn't tested for distortions or unstable vibrations. Its cell is converged to about 0.3% by its stress, with any steps made between relaxations in fixed cells.", "The space group and the ground state are the bulk crystal's, as are the sizes of the errors in the later notes, though their warnings about the method hold for the layer too.", "The remaining notes are on the crystal's structure and ground state.", "Another structure of this formula may hold other molecules, as an isomer does, and then isn't a form of the same compound.", "The gap in r²SCAN+rVV10 is typically 20 to 30% too narrow, by our tests."], "caution": "Some of these results are doubtful; see the notes after them.", "values": {"exfoliation_energy_meV_per_Å2": 11.5, "exfoliation_energy_meV_per_atom": 10, "layer_band_gap_eV": 5.6, "layer_gap_is_direct": true, "layer_valence_top_at": "Γ", "layer_conduction_bottom_at": "Γ", "layer_band_gap_hse06_eV": 6.45, "layer_ionisation_energy_eV": 6.23, "layer_electron_affinity_eV": 0.63, "layer_magnetic_order": "none", "layer_thickness_between_outermost_nuclei_Å": 10.1, "layer_strain_when_freed_percent": {"least": -0.2, "greatest": 0.3}, "layer_spacing_in_the_crystal_Å": 10.91, "shortest_contact_between_layers_Å": 2.37}, "structure": {"free_layer": {"layer_group_in_its_standard_setting": "p-1", "cell": {"a": 4.823, "b": 6.59, "gamma": 94.77}, "columns": ["element", "x", "y", "height_Å"], "atoms": [["Zn", 0.7756, 0.8397, -0.965], ["Zn", 0.2244, 0.1603, 0.965], ["H", 0.3495, 0.2212, -5.048], ["H", 0.5941, 0.5248, -4.788], ["H", 0.2913, 0.6594, -4.777], ["H", 0.1684, 0.0235, -4.132], ["H", 0.5969, 0.7591, -3.941], ["H", 0.9866, 0.3607, -3.65], ["H", 0.5043, 0.1211, -3.606], ["H", 0.5555, 0.4627, -2.37], ["H", 0.4445, 0.5373, 2.37], ["H", 0.4957, 0.8789, 3.606], ["H", 0.0134, 0.6393, 3.65], ["H", 0.4031, 0.2409, 3.941], ["H", 0.8316, 0.9765, 4.132], ["H", 0.7087, 0.3406, 4.777], ["H", 0.4059, 0.4752, 4.788], ["H", 0.6505, 0.7788, 5.048], ["C", 0.4688, 0.6196, -4.18], ["C", 0.3089, 0.1613, -4.045], ["C", 0.1765, 0.3177, -3.166], ["C", 0.3723, 0.5076, -2.898], ["C", 0.2343, 0.6563, -2.007], ["C", 0.0873, 0.2114, -1.87], ["C", 0.9127, 0.7886, 1.87], ["C", 0.7657, 0.3437, 2.007], ["C", 0.6277, 0.4924, 2.898], ["C", 0.8235, 0.6823, 3.166], ["C", 0.6911, 0.8387, 4.045], ["C", 0.5312, 0.3804, 4.18], ["O", 0.9712, 0.6415, -1.982], ["O", 0.8706, 0.09, -1.914], ["O", 0.3759, 0.794, -1.369], ["O", 0.2404, 0.246, -0.864], ["O", 0.7596, 0.754, 0.864], ["O", 0.6241, 0.206, 1.369], ["O", 0.1294, 0.91, 1.914], ["O", 0.0288, 0.3585, 1.982]], "relaxed_in": "r²SCAN+rVV10"}, "bulk_crystal": {"cell": {"a": 4.813, "b": 6.594, "c": 11.42, "alpha": 106.17, "beta": 94.13, "gamma": 94.55}, "sites": [["Zn", "2i", 0.2445, 0.2034, 0.0883], ["H", "2i", 0.0859, 0.8032, 0.3346], ["H", "2i", 0.0866, 0.8377, 0.6154], ["H", "2i", 0.1971, 0.4491, 0.5663], ["H", "2i", 0.2551, 1.0009, 0.5372], ["H", "2i", 0.4333, 0.9569, 0.6683], ["H", "2i", 0.4989, 0.3118, 0.5633], ["H", "2i", 0.5087, 0.3539, 0.7851], ["H", "2i", 0.5209, 0.5831, 0.6439], ["C", "2i", 0.0496, 0.1223, 0.827], ["C", "2i", 0.1137, 0.174, 0.7097], ["C", "2i", 0.1933, 0.5639, 0.8187], ["C", "2i", 0.2304, 0.9803, 0.6275], ["C", "2i", 0.3149, 0.3761, 0.7367], ["C", "2i", 0.3867, 0.4334, 0.6206], ["O", "2i", 0.0694, 0.4508, 0.1783], ["O", "2i", 0.1678, 0.0022, 0.1788], ["O", "2i", 0.2219, 0.2008, 0.9199], ["O", "2i", 0.3469, 0.7313, 0.8766]], "relaxed_in": "r²SCAN+rVV10", "starting_structure": "a measured one from the Crystallography Open Database"}}, "ground_state": {"method": "r²SCAN+rVV10", "program": "dft", "energy_above_hull_meV_per_atom": 102, "magnetic_order": "none"}, "notes_on_the_results": {"notes": ["Where the edges lie is less sure than the gap, since other valleys may come close.", "In HSE06, by the DFT code, at the same positions and without spin–orbit coupling, the layer's gap is 6.45 eV, direct or nearly so. The crystal's gap in HSE06 is 6.92 eV.", "The lowest empty level lies so near the vacuum's that it may be a diffuse state, which spreads out from the layer's faces. Its depth, and so the gap and the affinity, can depend much on the functional.", "The remaining notes are on the crystal's structure and ground state.", "Another structure of this formula, a measured one (COD 4106603) in space group P2/c, lies 7 meV per atom below the crystal."]}, "run_times": {"this_property": ["r²SCAN+rVV10 single point, 5 runs (38 atoms): from 8 s to 12 s (both of those: 20 k-points, cell with vacuum) on 16 vCPUs (AMD EPYC), summing to 47 s.", "r²SCAN+rVV10 relaxation in a fixed cell, 5 runs (38 atoms, 20 k-points, cell with vacuum): from 16 s (6 steps) to 28 s (7 steps) on 16 vCPUs (AMD EPYC), summing to 98 s.", "r²SCAN+rVV10 single point with band energies, 2 runs (38 atoms, 20 k-points, cell with vacuum): 13 s (bands at 14 k-points) and 24 s (bands at 72 k-points) on 16 vCPUs (AMD EPYC).", "HSE06 single point with band energies (38 atoms, 12 k-points, bands at 3 k-points, cell with vacuum): 37 s on 32 vCPUs (AMD EPYC).", "HSE06 single point with band energies (38 atoms, 24 k-points, bands at 1 k-point): 26 s on 16 vCPUs (AMD EPYC).", "Together these used 75 vCPU-minutes."]}}